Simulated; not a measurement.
{"formula": "V3Sn", "space_group": "Pm-3n", "property": "phonon-limited electrical resistivity", "method": {"name": "An attempt at harmonic phonons and their coupling to each spin's electrons by linear response in PBEsol, without spin–orbit coupling", "program": "dft", "known_error": "It leaves out magnons and disorder of the spins, and in our tests it gave 0.24 to 0.79 times the measured resistivities of seven magnets that are ordered at 300 K, and Fe's current a polarisation of 21%, against 77% measured in a film (arXiv:2412.20531)."}, "notes": ["It's in PBEsol since we don't run r²SCAN's linear response on magnets.", "The remaining notes are on the crystal's structure and ground state.", "r²SCAN can give a metal moments that are too large, or that the real one lacks, and can choose the wrong order.", "r²SCAN's large moments on V made several metals' volumes over 5% too large in our tests."], "caution": "The crystal's structure or ground state is in some doubt; see the notes after the results.", "values": {"resistivity_300K_microohm_cm": null}, "structure": {"cell": {"a": 5.027}, "sites": [["V", "6c", 0.25, 0, 0.5], ["Sn", "2a", 0, 0, 0]], "relaxed_in": "r²SCAN", "starting_structure": "a measured one from the Crystallography Open Database"}, "ground_state": {"method": "r²SCAN", "program": "dft", "energy_above_hull_meV_per_atom": 0, "magnetic_order": "antiferromagnetic"}, "notes_on_the_results": {"notes": ["No value is given. PBEsol loses its moments, so the response would be of another state than the ground state's. Either state may be the real one.", "The remaining notes are on the crystal's structure and ground state.", "In its magnetic order, a distortion strains the crystal by up to 0.3% and shifts atoms by up to 0.04 Å, which is averaged out in the structure that is given.", "Spin–orbit coupling takes the ground state's density of states at the Fermi level from 0.18 to 0.30 per eV per atom."]}, "run_times": {"this_property": ["PBEsol single point, 2 runs (8 atoms, spin-polarised): 9 s (108 k-points) and 26 s (686 k-points) on 4 vCPUs (AMD EPYC).", "PBEsol relaxation (8 atoms, 500 k-points, 8 steps): 21 s on 4 vCPUs (AMD EPYC).", "PBEsol relaxation (8 atoms, 686 k-points, 2 steps): 7 s on 16 vCPUs (AMD EPYC).", "Together these used 5.6 vCPU-minutes."]}}